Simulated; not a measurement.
{"formula": "MoB", "space_group": "Cmcm", "property": "shifts of the vibrations at Γ with pressure", "method": {"name": "harmonic modes at Γ, from force constants by perturbation theory in r²SCAN, in cells with 2% less and more volume, with the shape and atoms relaxed", "program": "The DFT code, with our own scripts for the modes and their slopes", "known_error": "In our only test on a metal, Sb, the slope was nearly twice the measured one, while in 14 insulators without moments, half of 62 measured slopes, all under 10 cm⁻¹ per GPa, were met within 0.4."}, "notes": ["A Grüneisen parameter is −d ln ν/d ln V, and a slope is that times the frequency over the bulk modulus, both at zero pressure and 0 K.", "In our tests, two codes' Grüneisen parameters differed by up to 0.15 for lines above 170 cm⁻¹, and mostly by up to 0.4 for those from 90 to 150, and none under 90 was compared.", "The k-points can move a metal's low modes far: in our tests a denser mesh raised one by half in one metal, and made a large imaginary one real in another.", "The remaining notes are on the crystal's structure and ground state.", "A real form can lie above another if it is made at high pressure or temperature. DFT can also misrank two forms, as r²SCAN puts rutile above anatase, and hcp Co above bcc."], "caution": "Some of these results are doubtful; see the notes after them.", "structure": {"cell": {"a": 3.147, "b": 8.493, "c": 3.083}, "sites": [["Mo", "4c", 0, 0.1444, 0.25], ["B", "4c", 0, 0.4402, 0.25]], "relaxed_in": "r²SCAN", "starting_structure": "a calculated one from the Materials Project"}, "values": {"highest_mode_slope_cm-1_per_GPa": 3.6, "highest_mode_gruneisen_parameter": 1.65, "least_gruneisen_parameter_of_modes_from_50_cm-1": 1.56, "modes": [{"frequency_cm-1": 207, "symmetry": "B1g", "allowed_in": "Raman", "gruneisen_parameter": 2.47, "slope_cm-1_per_GPa": 1.6, "kinetic_energy_and_motion": "Mo 100%"}, {"frequency_cm-1": 221, "symmetry": "B3g", "allowed_in": "Raman", "gruneisen_parameter": 1.87, "slope_cm-1_per_GPa": 1.3, "kinetic_energy_and_motion": "Mo 99%"}, {"frequency_cm-1": 276, "symmetry": "Ag", "allowed_in": "Raman", "gruneisen_parameter": 2.3, "slope_cm-1_per_GPa": 2.0, "kinetic_energy_and_motion": "Mo 99%"}, {"frequency_cm-1": 492, "symmetry": "B1u", "allowed_in": "infrared", "gruneisen_parameter": 1.61, "slope_cm-1_per_GPa": 2.5, "kinetic_energy_and_motion": "B 90%"}, {"frequency_cm-1": 504, "symmetry": "B2u", "allowed_in": "infrared", "gruneisen_parameter": 1.62, "slope_cm-1_per_GPa": 2.5, "kinetic_energy_and_motion": "B 90%"}, {"frequency_cm-1": 545, "symmetry": "B1g", "allowed_in": "Raman", "gruneisen_parameter": 1.56, "slope_cm-1_per_GPa": 2.6, "kinetic_energy_and_motion": "B 100%"}, {"frequency_cm-1": 579, "symmetry": "B3u", "allowed_in": "infrared", "gruneisen_parameter": 1.65, "slope_cm-1_per_GPa": 3.0, "kinetic_energy_and_motion": "B 90%"}, {"frequency_cm-1": 601, "symmetry": "Ag", "allowed_in": "Raman", "gruneisen_parameter": 1.67, "slope_cm-1_per_GPa": 3.1, "kinetic_energy_and_motion": "B 99%; stretches B–B"}, {"frequency_cm-1": 699, "symmetry": "B3g", "allowed_in": "Raman", "gruneisen_parameter": 1.65, "slope_cm-1_per_GPa": 3.6, "kinetic_energy_and_motion": "B 99%; stretches B–B"}], "bulk_modulus_GPa": 323, "percent_change_of_axes_for_1_percent_of_volume": {"a": 0.35, "b": 0.33, "c": 0.32}}, "measured": ["Measured on MoB (I41/amd): bulk modulus 311 GPa (powder, angle-dispersive X-ray diffraction in a diamond anvil cell)."], "ground_state": {"method": "r²SCAN", "program": "dft", "energy_above_hull_meV_per_atom": 12, "magnetic_order": "none"}, "notes_on_the_results": {"notes": ["If it's really a metal, free electrons largely hide the infrared lines.", "A separate calculation of its harmonic spectrum, by frozen waves, found no imaginary mode at its own wavevectors.", "The remaining notes are on the crystal's structure and ground state.", "The crystal lies 12 meV per atom above another structure of this formula, a measured one (COD 9008953) in space group I4_1/amd."]}, "run_times": {"this_property": ["r²SCAN relaxation in a fixed cell, 6 runs (4 atoms, 5,400 k-points): from 9 s (1 step) to 13 s (3 steps) on 16 vCPUs (AMD EPYC), summing to 67 s.", "r²SCAN DFPT Γ-point phonons with their ground state, 3 runs (4 atoms, 4,992 k-points): 2.6 min each on 16 vCPUs (AMD EPYC), summing to 7.8 min.", "Together these used 2.4 vCPU-hours."]}}